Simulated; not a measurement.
{"formula": "Be3(PO4)2", "space_group": "C2/c", "property": "spin–orbit splittings at the band edges", "method": {"name": "r²SCAN with spin–orbit coupling", "program": "dft", "known_error": "In our tests on 11 semiconductors with no atom heavier than tellurium, r²SCAN's split-off energies were typically 5% under the measured ones (in Carrier and Wei, arXiv:cond-mat/0403409), while its gaps are usually too narrow, and its spin splittings have had only one test against measurement (Sakano et al., arXiv:1205.3005)."}, "notes": ["The bands, and so the gap, were made self-consistent with spin–orbit coupling, with no atom moved.", "The crystal has an inversion, which with time reversal keeps every level twofold, so no band's spins are split.", "Coordinates of k are in the reciprocal axes of the conventional cell.", "The remaining notes are on the crystal's structure and ground state.", "The gap in r²SCAN is typically 20 to 30% too narrow, by our tests."], "structure": {"cell": {"a": 7.579, "b": 5.056, "c": 13.548, "beta": 104.61}, "sites": [["Be", "4e", 0, 0.06, 0.25], ["Be", "8f", 0.0344, 0.3281, 0.0623], ["P", "8f", 0.2098, 0.144, 0.6281], ["O", "8f", 0.0859, 0.2652, 0.3515], ["O", "8f", 0.0963, 0.3612, 0.5578], ["O", "8f", 0.1559, 0.1224, 0.7277], ["O", "8f", 0.1833, 0.1117, 0.069]], "relaxed_in": "r²SCAN", "starting_structure": "a guess, made by putting other elements into another crystal's structure, and relaxing or resizing it with learned potentials"}, "values": {"r²SCAN_gap_without_the_coupling_eV": 7.39, "r²SCAN_gap_with_the_coupling_eV": 7.39, "valence_top_at": "near k = (1, 0.17, 0)", "conduction_bottom_at": "Γ", "valence_spin_splitting_meV": 0, "valence_spin_splitting_coefficient_α_eV_Å": 0, "conduction_spin_splitting_meV": 0, "conduction_spin_splitting_coefficient_α_eV_Å": 0}, "ground_state": {"method": "r²SCAN", "program": "dft", "energy_above_hull_meV_per_atom": 0, "magnetic_order": "none"}, "notes_on_the_results": {"notes": ["Without the coupling, neither edge is a threefold level that lies clear of the other bands, so no split-off energy is given."]}, "run_times": {"this_property": ["r²SCAN+SOC single point with band energies (26 atoms, 36 k-points, with a search for the band edges over many further k-points): 27 s on 16 vCPUs (Intel Xeon)."]}}